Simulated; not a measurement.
{"formula": "C8H12CdN6S4", "space_group": "P2_1/c", "property": "relaxed structure and formation energy", "method": {"name": "r²SCAN+rVV10", "program": "dft", "known_error": "On molecular and organic crystals with hydrogen in our tests, none with a Hubbard U, it put 14 formation energies 0.1 eV per atom below their measured enthalpies, and made volumes 5% too small, on average. Its competing phases and elements may have used one too. Put on one zero, their energies agreed within 0.13 meV per atom in nine of ten, but about one magnetic run in fifty ended in another state."}, "notes": ["The hull is built from a list of measured and predicted phases of these elements, in the same method. Most of those were relaxed by a learned potential and then loosely by DFT, which in a few left the potential's cell as it was.", "The formation energy leaves out zero-point energy, which matters with so much hydrogen, and in our tests those of compounds rich in N–H bonds lay 0.06 to 0.19 eV per atom below their measured enthalpies.", "An organic compound can lie far above the hull and still keep, since its bonds change only over high barriers.", "The groups are judged by their atoms' distances, and leave out bonds to metals.", "A label such as C1 counts that element's sites, in the structure's order.", "The formation energy is relative to hcp Cd, graphite, N₂ molecules, H₂ molecules and orthorhombic S₈.", "Our list of phases has no other structure of this formula, so none was compared.", "The gap in r²SCAN+rVV10 is typically 20 to 30% too narrow, by our tests."], "values": {"formation_energy_eV_per_atom": -0.08, "energy_above_hull_meV_per_atom": 185, "cohesive_energy_eV_per_atom": 4.34, "band_gap_eV": 4.08, "gap_is_direct": false, "least_direct_gap_eV": 4.1, "density_g_per_cm3": 1.95, "volume_Å3_per_atom": 11.88, "magnetic_order": "none", "covalent_groups_of_non_metals_per_formula_unit": {"CNS": 4, "C4H12N2": 1}, "dimensions_of_bonding": 1, "is_polar": false, "nearest_neighbours_Å": {"N–H": 1.03, "C–H": 1.09, "C–N": 1.17, "C–S": 1.63, "Cd–N": 2.29}, "neighbours": {"Cd": "2 N at 2.29 Å (180° apart) and 4 S (2 at 2.72 and 2 at 2.76 Å) [CdN₂S₄ octahedron]", "C1 and C3": "1 N at 1.17 to 1.18 Å and 1 S at 1.63 to 1.64 Å (N–C–S 177 to 179°)", "C2 and C4": "2 H at 1.09 Å (109° apart), 1 N at 1.49 Å and 1 C at 1.51 Å (N–C–C 109°)", "N1": "1 C at 1.18 Å", "N2": "1 C at 1.17 Å and 1 Cd at 2.29 Å (C–N–Cd 160°)", "N3": "2 H at 1.03 and 1.05 Å (109° apart) and 2 C at 1.49 Å (C–N–C 112°)", "H1": "1 N at 1.05 Å, facing 1 N at 1.79 Å (N–H···N 164°)", "H2": "1 N at 1.03 Å, facing 1 N at 2.23 Å (N–H···N 121°)", "H3, H4, H5 and H6": "1 C at 1.09 Å", "S1 and S2": "1 C at 1.63 to 1.64 Å and 1 Cd at 2.72 to 2.76 Å (C–S–Cd 101 to 104°)"}, "lowest_mixture_of_other_formulas": [{"formula": "C3H6N6", "space_group": "P2_1/c", "share_of_atoms": 0.323, "formation_energy_eV_per_atom": -0.23}, {"formula": "(NH4)2S5", "space_group": "P2_1/c", "share_of_atoms": 0.242, "formation_energy_eV_per_atom": -0.3, "structure_is_from": "the Materials Project"}, {"formula": "C", "share_of_atoms": 0.194}, {"formula": "(NH4)2S", "space_group": "Fm-3m", "share_of_atoms": 0.177, "formation_energy_eV_per_atom": -0.377, "structure_is_from": "OQMD"}, {"formula": "CdS", "space_group": "P6_3mc", "share_of_atoms": 0.065, "formation_energy_eV_per_atom": -0.786, "structure_is_from": "the Materials Project"}], "energy_above_that_mixture_meV_per_atom": 185}, "structure": {"cell": {"a": 6.069, "b": 10.457, "c": 11.751, "beta": 99.11}, "sites": [["Cd", "2a", 0, 0, 0], ["C", "4e", 0.0638, 0.1445, 0.2654], ["C", "4e", 0.4045, 0.0157, 0.6042], ["C", "4e", 0.4547, 0.0988, 0.8866], ["C", "4e", 0.4761, 0.6241, 0.9454], ["N", "4e", 0.0534, 0.1013, 0.3567], ["N", "4e", 0.2773, 0.068, 0.9036], ["N", "4e", 0.3038, 0.5708, 0.0092], ["H", "4e", 0.1883, 0.5183, 0.9519], ["H", "4e", 0.2214, 0.6434, 0.0438], ["H", "4e", 0.2714, 0.0524, 0.6471], ["H", "4e", 0.3936, 0.6856, 0.8769], ["H", "4e", 0.409, 0.1809, 0.4941], ["H", "4e", 0.4823, 0.0414, 0.3346], ["S", "4e", 0.0827, 0.207, 0.14], ["S", "4e", 0.3038, 0.647, 0.643]], "relaxed_in": "r²SCAN+rVV10", "before_relaxation": {"source": "a measured one from the Crystallography Open Database", "space_group": "P2_1/c", "cell": {"a": 6.129, "b": 10.569, "c": 11.883, "beta": 98.76}, "sites": [["Cd", "2a", 0, 0, 0], ["C", "4e", 0.0612, 0.1408, 0.2633], ["C", "4e", 0.4048, 0.0158, 0.6034], ["C", "4e", 0.4567, 0.0994, 0.8887], ["C", "4e", 0.4791, 0.6232, 0.9455], ["N", "4e", 0.0539, 0.0988, 0.3525], ["N", "4e", 0.284, 0.0704, 0.9074], ["N", "4e", 0.3072, 0.5721, 0.0099], ["H", "4e", 0.2044, 0.5305, 0.9616], ["H", "4e", 0.2401, 0.6368, 0.04], ["H", "4e", 0.2888, 0.0489, 0.6423], ["H", "4e", 0.4105, 0.6778, 0.8846], ["H", "4e", 0.4148, 0.173, 0.504], ["H", "4e", 0.4913, 0.03, 0.3415], ["S", "4e", 0.0744, 0.2032, 0.1374], ["S", "4e", 0.3012, 0.6458, 0.6419]]}}, "measured": ["Measured at an unlisted temperature: a = 6.129 Å, b = 10.569 Å, c = 11.883 Å and β = 98.76° (Jia et al., Dalton transactions, 2014; COD 7029429). The relaxed volume is 3.2% smaller. In the measured cell, the relaxed fractional coordinates put every atom but H within 0.07 Å of its measured place, and every H within 0.19 Å. A measured place of H is often rough, above all where it was found with X-rays, which hardly see H and put it too near the atom that it is bonded to."], "notes_on_the_results": {"notes": ["DFT reaches this structure both by itself and after a learned potential has taken the relaxation's first steps. No distortion of lower symmetry was looked for, except any that an order of spins or orbitals brings, so the crystal may be unstable against one.", "The strongest bonds, judged by their lengths, form chains and separate C₄H₁₂N₂ groups, and the shortest contact between those is N–H at 1.79 Å. Between atoms other than H it is N–N at 2.81 Å.", "No moments survive from a start with parallel spins.", "The band gap is indirect, from the zone-boundary point k = (0.5, 0, 0) to a point near k = (0.06, 0, −0.43). The least direct gap lies at Γ. Here k is in the reciprocal axes of the conventional cell."]}, "run_times": {"relaxation_and_ground_state": ["The learned potential PET-MAD, first guess at the structure, which DFT may not use (62 atoms): 40 s on 4 vCPUs (AMD EPYC).", "r²SCAN+rVV10 single point, 2 runs (62 atoms, 16 k-points, spin-polarised): 15 to 24 s each on 16 vCPUs (AMD EPYC).", "r²SCAN+rVV10 relaxation, 4 runs (62 atoms): from 16 s (12 k-points, 8 steps) to 47 s (16 k-points, 10 steps) on 16 vCPUs (AMD EPYC), summing to 1.8 min.", "r²SCAN+rVV10 single point with band energies, 2 runs (62 atoms, 16 k-points): 16 s (bands at 18 k-points) and 24 s (bands at 50 k-points) on 16 vCPUs (AMD EPYC).", "Together these used 52 vCPU-minutes."]}}